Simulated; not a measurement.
{"material": "amorphous La₂Hf₂O₇", "defect": "interstitial Ag", "method": "These results are calculated by density functional theory, in the hybrid HSE06 unless a key names another functional. The film is modelled by 6 periodic cells, with no surface, which were chosen from 8 for a low energy and a wide gap. First the learned potential PET-MAD-S 1.6 quenched them from the melt at about 80 K/ps, with springs to keep hot anions from pairing. r²SCAN then aged each by keeping whichever of over 100 local disturbances lowered it, and r²SCAN+rVV10 relaxed it to zero stress. Plain r²SCAN then relaxed its atoms once more. Each site is a random hollow of a cell. The film only relaxes about the defect, and isn't melted or annealed with it, so an impurity that was there during growth may be bonded otherwise. The search can move the defect by a bond or more, and to another place at each charge. Our plane-wave PAW DFT code relaxed each charge at fixed volume and spin, first in r²SCAN (500 eV) from distorted starts and from the neighbouring charges' structures, and then in HSE06 (450 eV) from the best of those, and at some sites also from the bond that two holes make in the cell with nothing added, at Γ. Spin–orbit coupling and zero-point motion are left out. Charged cells have Kumagai and Oba's correction, and vertical levels that of Gake et al., both in our own code, with the film's dielectric constants from perturbation theory in r²SCAN, at Γ in one to three of its cells. A carrier that is trapped away from the defect gets a point charge of its own, even in a neutral cell. Where such a neutral has one pair and no spin, the defect's point charge is shifted by the dipole of the ions' moves. With a distant carrier the correction is rough, and can be off by more than the error stated below.", "known_error": "In our tests, mostly on vacancies, H and main-group guests in oxides and nitrides, a site's thermodynamic level in HSE06 moved by 0.05 eV in VASP at the same structures (root mean square), by 0.2 in a cell four times as large, and by 0.2 with 60% more starts, which moved a mean of six sites by 0.1. Most hardly moved, and a few by 1 eV or more. Those starts moved HSE06's vertical levels by 0.4 eV, and formation energies in both HSE06 and r²SCAN by 0.2, apart from two sites in Si₃N₄. Where we compared them, HSE06's gaps of such cells lay from about 1.5 eV under measured ones (SiO₂ and AlN) to about 1 over (Nb₂O₅), so whether a level near an edge is in a real film's gap isn't settled.", "check_against_measurements": "In HSE06, eleven vertical levels in amorphous oxides were 0.9 eV from measured absorption, photoemission and detrapping energies (root mean square), which misses our bar of 0.6, though an absorption also has the attraction that these leave out. The error in a change was 1.2 eV, against 2.1 for predicting none. HSE06's thermodynamic levels in two silicate glasses failed against redox potentials in melts: under 80% of pairs were in order, and changes were worse than predicting none. A melt compensates each charge and these cells don't, and the errors follow the defect's charge, by about 1 eV for each unit.", "definitions": "A level is the Fermi level at which two relaxed charges are equal in energy, whatever barrier lies between them. A vertical level keeps the atoms of its first charge, and has no attraction between electron and hole. Each method's edges are its own highest filled and lowest empty levels of the same cell with nothing added. They can be tail states, and they and the film's own traps can lie on the miscoordinated atoms that a fast quench leaves. U is the level at which a charge gains an electron less that at which it loses one. It is given only at sites where every carrier is on or beside the defect, and the spin on the Ag changes in both steps with no bond between anions made or broken, so its mean needn't be the difference of the mean levels. A carrier counts as spread if under about half of it lies in a sphere of 15 atoms' volume. So small a cell can't hold a shallow, hydrogen-like state. A state with no unpaired electron is spin-restricted. Some vertical levels' final states were also tried with two unpaired electrons, of parallel or opposed spins, and the lowest that is on or beside the defect counts. Each method has its own state of each charge, which is the lowest that it found before any correction, except that one with a spread carrier has to be 0.7 eV lower to count, and one with a carrier trapped elsewhere 0.5 eV. Charges that weren't tried can be lower, as the film itself can trap further carriers. A bond is any contact within 0.45 Å of the covalent radii's sum that no third atom bridges at over 80°. But two cations, or two anions, that have two N or O neighbours in common count as bonded only if they share a filled orbital near the gap. Formation energies have the Fermi level at the method's own valence edge, and exchange atoms with fcc Ag. They leave out what the glass itself gained, where undoing the defect shows a gain. If the Ag held all the change, its formal valence would be the charge. An atom's spin or share is that in its Voronoi cell. Where a state lists contacts between the film's cations, two that have an N or O neighbour in common appear only if they share a filled orbital near the gap. A real bond can be missing from that list.", "charges_tried": ["+3", "+2", "+1", "0", "−1"], "site": "6 of 6", "place_angstrom": [2.15, 10.21, 4.27], "the_host_cells_atoms_by_number_of_bonds_in_r2scan": {"Hf": {"5": 4, "6": 14, "7": 2}, "La": {"6": 4, "7": 9, "8": 5, "9": 2}, "O": {"2": 1, "3": 21, "4": 42, "5": 6}}, "structure_before_relaxing_made_from_the_r2scan_host": {"lattice_angstrom": [[11.973, 0.012, -0.016], [0.012, 11.508, 0.212], [-0.016, 0.212, 11.864]], "positions_angstrom": {"Hf1": [10.9, 8.78, 0.99], "Hf2": [3.92, 0.86, 1.84], "Hf3": [9.45, 5.46, 1.8], "Hf4": [9.27, 10.2, 3.89], "Hf5": [8.65, 1.18, 5.83], "Hf6": [4.25, 6.59, 11.87], "Hf7": [7.17, 8.14, 1.82], "Hf8": [6.09, 4.37, 1.38], "Hf9": [9.15, 7.22, 5.05], "Hf10": [11.03, 8.84, 9.64], "Hf11": [0.16, 7.12, 3.67], "Hf12": [0.61, 10.91, 2.6], "Hf13": [4.72, 2.57, 11.09], "Hf14": [8.32, 10.14, 11.08], "Hf15": [2.32, 0.95, 8.49], "Hf16": [7.51, 0.7, 1.78], "Hf17": [5.43, 7.11, 8.13], "Hf18": [0.5, 5.85, 0.44], "Hf19": [10.63, 4.83, 9.7], "Hf20": [2.55, 6.43, 5.72], "La21": [7.87, 6.75, 10.68], "La22": [3.52, 3.91, 7.59], "La23": [8.17, 9.4, 7.57], "La24": [10.73, 2.1, 3.0], "La25": [4.81, 10.02, 10.86], "La26": [6.11, 0.85, 8.06], "La27": [2.03, 1.14, 5.18], "La28": [2.38, 4.13, 2.82], "La29": [5.77, 9.95, 4.69], "La30": [3.11, 8.36, 2.64], "La31": [7.88, 4.62, 7.47], "La32": [3.19, 9.53, 7.08], "La33": [0.95, 2.59, 11.42], "La34": [10.92, 1.36, 8.3], "La35": [1.48, 6.65, 9.14], "La36": [11.65, 9.63, 6.37], "La37": [8.36, 2.73, 11.12], "La38": [5.54, 2.18, 4.71], "La39": [11.76, 4.17, 5.85], "La40": [5.72, 6.07, 4.36], "O41": [1.28, 5.56, 4.44], "O42": [7.33, 2.75, 6.08], "O43": [3.36, 7.13, 7.6], "O44": [3.71, 10.76, 5.29], "O45": [0.57, 4.78, 10.4], "O46": [0.65, 4.05, 1.26], "O47": [6.18, 4.0, 3.33], "O48": [9.81, 8.0, 6.74], "O49": [10.39, 4.13, 7.82], "O50": [10.37, 5.54, 11.78], "O51": [1.6, 6.52, 2.13], "O52": [5.59, 8.24, 2.98], "O53": [10.62, 2.73, 10.26], "O54": [3.95, 7.62, 4.88], "O55": [0.37, 1.1, 1.44], "O56": [0.27, 11.3, 4.45], "O57": [4.21, 1.91, 6.73], "O58": [7.97, 4.56, 0.73], "O59": [7.68, 6.02, 5.65], "O60": [5.67, 0.47, 2.84], "O61": [3.89, 11.07, 8.88], "O62": [7.95, 8.91, 4.85], "O63": [5.5, 5.18, 7.59], "O64": [4.57, 0.56, 11.78], "O65": [6.98, 10.54, 9.57], "O66": [6.76, 0.09, 5.89], "O67": [8.96, 8.67, 9.75], "O68": [10.04, 4.19, 3.05], "O69": [8.24, 6.74, 2.93], "O70": [0.88, 0.83, 9.75], "O71": [9.0, 8.17, 0.66], "O72": [8.63, 1.03, 7.84], "O73": [10.56, 8.61, 4.11], "O74": [3.9, 8.3, 0.52], "O75": [3.51, 2.04, 3.46], "O76": [5.0, 4.6, 11.41], "O77": [1.57, 5.28, 7.17], "O78": [6.25, 2.41, 9.78], "O79": [0.03, 8.04, 11.41], "O80": [7.87, 0.39, 11.73], "O81": [1.45, 2.37, 7.29], "O82": [3.27, 2.47, 9.64], "O83": [7.38, 6.99, 8.41], "O84": [0.79, 8.71, 8.48], "O85": [0.81, 2.84, 4.17], "O86": [2.38, 6.3, 11.37], "O87": [0.66, 8.92, 2.25], "O88": [4.34, 5.53, 1.93], "O89": [7.73, 10.12, 2.48], "O90": [8.55, 4.74, 9.77], "O91": [3.21, 2.45, 0.76], "O92": [10.98, 6.78, 9.23], "O93": [10.46, 10.18, 11.24], "O94": [8.55, 0.73, 3.67], "O95": [9.59, 10.79, 5.82], "O96": [1.53, 11.2, 7.26], "O97": [5.04, 7.38, 10.07], "O98": [10.53, 10.5, 2.21], "O99": [6.37, 6.52, 0.77], "O100": [2.69, 10.86, 2.4], "O101": [8.95, 1.99, 1.43], "O102": [11.03, 6.82, 1.89], "O103": [10.78, 6.1, 4.76], "O104": [10.59, 10.38, 8.38], "O105": [6.18, 2.34, 0.9], "O106": [5.63, 8.85, 7.11], "O107": [10.41, 2.08, 5.74], "O108": [6.72, 9.26, 11.9], "O109": [1.3, 8.08, 5.16], "O110": [3.8, 4.85, 5.26], "Ag111": [2.15, 10.21, 4.27]}}, "gap_in_hse06_ev": 5.37, "gap_in_r2scan_ev": 4.3, "levels": [{"charges": "+3/+2", "above_valence_edge_in_hse06_ev": 1.84, "below_conduction_edge_in_hse06_ev": 3.53, "above_valence_edge_in_r2scan_ev": 1.63, "notes_on_hse06": ["Here a carrier lies mainly on the film's atoms beyond the defect's first neighbours at charge +3, in a trap that the film has anyway or that the defect made."]}, {"charges": "+2/+1", "above_valence_edge_in_hse06_ev": 0.78, "below_conduction_edge_in_hse06_ev": 4.59, "above_valence_edge_in_r2scan_ev": 0.15}, {"charges": "+1/0", "above_valence_edge_in_hse06_ev": 4.26, "below_conduction_edge_in_hse06_ev": 1.1, "above_valence_edge_in_r2scan_ev": 3.41}, {"charges": "0/−1", "above_valence_edge_in_hse06_ev": 3.48, "below_conduction_edge_in_hse06_ev": 1.89, "above_valence_edge_in_r2scan_ev": 2.72}, {"charges": "+3/+1", "above_valence_edge_in_hse06_ev": 1.31, "below_conduction_edge_in_hse06_ev": 4.06, "above_valence_edge_in_r2scan_ev": 0.89, "notes_on_hse06": ["Here a carrier lies mainly on the film's atoms beyond the defect's first neighbours at charge +3, in a trap that the film has anyway or that the defect made."]}, {"charges": "+1/−1", "above_valence_edge_in_hse06_ev": 3.87, "below_conduction_edge_in_hse06_ev": 1.5, "above_valence_edge_in_r2scan_ev": 3.06}], "vertical_levels": [{"from_charge": "+2", "to_charge": "+1", "above_valence_edge_in_hse06_ev": 2.19, "below_conduction_edge_in_hse06_ev": 3.18}, {"from_charge": "+1", "to_charge": "+2", "above_valence_edge_in_hse06_ev": -0.37, "below_conduction_edge_in_hse06_ev": 5.74, "notes_on_hse06": ["Here it lies within the valence band."]}, {"from_charge": "0", "to_charge": "+1", "above_valence_edge_in_hse06_ev": 2.84, "below_conduction_edge_in_hse06_ev": 2.53}, {"from_charge": "0", "to_charge": "−1", "above_valence_edge_in_hse06_ev": 4.76, "below_conduction_edge_in_hse06_ev": 0.6}, {"from_charge": "−1", "to_charge": "0", "above_valence_edge_in_hse06_ev": 2.02, "below_conduction_edge_in_hse06_ev": 3.35}], "u_by_charge_in_hse06_ev": {"+1": 3.48, "0": -0.78}, "states_in_hse06": [{"charge": "+3", "unpaired_electrons": 0, "carriers": "some trapped elsewhere in the film", "lowest_of_the_charges_tried_at_fermi_levels": "below 1.31 eV", "formation_energy_in_r2scan_ev": -1.23, "correction_included_in_hse06_ev": 1.17, "bonds_of_the_added_Ag": "O at 2.13, O at 2.21, O at 2.43, O at 2.52, La at 2.91 Å", "new_bonds_between_anions": ["O94–O101 at 1.44 Å"], "trapped_pairs": [{"what": "two holes, in a new bond", "mainly_on": [{"atom": "O94", "from_the_added_atom_angstrom": 6.1, "bonds": "O at 1.44, Hf at 2.21, Hf at 2.27, La at 2.60 Å"}, {"atom": "O101", "from_the_added_atom_angstrom": 6.5, "bonds": "O at 1.44, Hf at 2.15, La at 2.80 Å"}]}], "other_minima": [{"uncorrected_energy_over_this_in_hse06_ev": 1.01, "unpaired_electrons": 2}, {"uncorrected_energy_over_this_in_hse06_ev": 1.07, "unpaired_electrons": 2}, {"uncorrected_energy_over_this_in_hse06_ev": 1.11, "unpaired_electrons": 0, "carriers": "on or beside the defect"}], "unpaired_electrons_tried_in_either_method": [0, 2], "starts": {"HSE06": 6, "r²SCAN": 20}, "largest_force_ev_per_angstrom": 0.023, "relaxed_positions_of_atoms_that_moved_over_0.15_angstrom": {"Hf2": [3.67, 0.78, 1.83], "Hf6": [4.28, 6.56, 11.65], "Hf16": [6.79, 0.14, 1.33], "La22": [3.63, 3.93, 7.47], "La24": [11.0, 2.13, 3.24], "La25": [4.95, 10.0, 10.79], "La27": [2.17, 1.23, 5.32], "La29": [5.74, 9.82, 4.77], "La30": [3.17, 8.08, 2.35], "La32": [3.21, 9.6, 7.45], "La33": [0.83, 2.6, 11.52], "La38": [5.72, 2.05, 4.45], "La39": [11.82, 4.24, 5.99], "O44": [3.84, 10.88, 5.64], "O47": [6.0, 4.1, 3.29], "O57": [4.4, 2.02, 6.52], "O60": [5.33, 0.14, 2.8], "O61": [3.91, 11.21, 9.02], "O63": [5.56, 5.25, 7.38], "O64": [4.91, 0.52, 11.99], "O68": [9.79, 3.86, 2.78], "O71": [8.88, 8.3, 0.59], "O74": [3.97, 8.29, 0.32], "O80": [8.23, 0.55, 11.77], "O81": [1.59, 2.44, 7.32], "O82": [3.44, 2.51, 9.52], "O85": [0.89, 2.92, 4.3], "O88": [4.29, 5.65, 1.76], "O89": [7.58, 10.1, 2.71], "O91": [3.14, 2.26, 0.56], "O94": [8.79, 0.82, 3.64], "O99": [6.38, 6.67, 0.58], "O100": [2.58, 10.67, 2.32], "O101": [7.83, 1.39, 2.73], "O103": [10.68, 5.96, 4.58], "O108": [6.72, 9.93, 12.28], "O109": [1.14, 8.06, 5.23], "Ag111": [2.36, 9.78, 4.57]}}, {"charge": "+2", "unpaired_electrons": 1, "carriers": "on or beside the defect", "formation_energy_in_r2scan_ev": 0.4, "correction_included_in_hse06_ev": 0.76, "bonds_of_the_added_Ag": "O at 2.09, O at 2.11, O at 2.15, O at 2.21, La at 3.02 Å", "atoms_with_most_spin": [{"atom": "Ag111", "spin": 0.38}, {"atom": "O54", "spin": 0.21, "from_the_added_atom_angstrom": 2.1, "bonds": "Hf at 2.10, Ag at 2.15, La at 2.56, La at 2.74, La at 2.95 Å"}, {"atom": "O44", "spin": 0.16, "from_the_added_atom_angstrom": 2.1, "bonds": "Ag at 2.09, La at 2.34, La at 2.38, La at 2.55 Å"}, {"atom": "O109", "spin": 0.12, "from_the_added_atom_angstrom": 2.1, "bonds": "Ag at 2.11, Hf at 2.11, Hf at 2.21, La at 2.52 Å"}], "other_minima": [{"uncorrected_energy_over_this_in_hse06_ev": 0.06, "unpaired_electrons": 1}, {"uncorrected_energy_over_this_in_hse06_ev": 1.72, "unpaired_electrons": 1, "carriers": "some trapped elsewhere in the film"}], "unpaired_electrons_tried_in_either_method": [1], "starts": {"HSE06": 4, "r²SCAN": 19}, "largest_force_ev_per_angstrom": 0.021, "relaxed_positions_of_atoms_that_moved_over_0.15_angstrom": {"Hf1": [10.79, 8.66, 1.21], "Hf6": [4.31, 6.56, 11.65], "Hf10": [11.04, 8.83, 9.83], "Hf14": [8.35, 10.32, 10.88], "La25": [5.01, 10.18, 10.92], "La26": [6.19, 0.99, 7.98], "La27": [2.09, 1.24, 5.31], "La30": [3.12, 8.1, 2.23], "La32": [3.37, 9.61, 7.51], "La36": [11.64, 9.68, 6.63], "O44": [3.78, 10.83, 5.51], "O47": [6.05, 4.1, 3.32], "O48": [9.85, 8.06, 6.59], "O54": [3.66, 7.88, 4.73], "O55": [0.51, 1.1, 1.55], "O56": [0.67, 11.02, 4.56], "O57": [4.27, 2.02, 6.62], "O61": [3.96, 11.22, 9.04], "O63": [5.57, 5.08, 7.69], "O65": [7.0, 10.6, 9.4], "O69": [8.01, 6.63, 2.99], "O71": [9.04, 7.68, 0.84], "O73": [10.31, 8.42, 3.66], "O74": [4.03, 8.33, 0.25], "O79": [-0.05, 8.04, 11.59], "O80": [7.75, 0.44, 11.66], "O84": [0.81, 8.76, 8.68], "O88": [4.28, 5.65, 1.81], "O93": [10.33, 10.08, 11.46], "O96": [1.64, 11.19, 7.38], "O97": [5.15, 7.34, 9.94], "O98": [10.62, 10.58, 2.34], "O100": [2.76, 10.73, 2.38], "O102": [11.09, 6.63, 1.9], "O104": [10.56, 10.4, 8.55], "O108": [6.98, 9.24, 11.78], "O109": [1.0, 7.99, 5.31], "O110": [3.87, 5.07, 5.34], "Ag111": [2.31, 9.55, 4.76]}}, {"charge": "+1", "unpaired_electrons": 0, "carriers": "on or beside the defect", "lowest_of_the_charges_tried_at_fermi_levels": "above 1.31 eV and below 3.87 eV", "formation_energy_in_r2scan_ev": 0.55, "correction_included_in_hse06_ev": 0.3, "bonds_of_the_added_Ag": "O at 2.13, O at 2.20, O at 2.44, O at 2.54, La at 2.91 Å", "unpaired_electrons_tried_in_either_method": [0, 2], "starts": {"HSE06": 2, "r²SCAN": 12}, "largest_force_ev_per_angstrom": 0.013, "relaxed_positions_of_atoms_that_moved_over_0.15_angstrom": {"Hf6": [4.29, 6.54, 11.7], "La25": [4.91, 10.12, 10.92], "La30": [3.16, 8.07, 2.34], "La32": [3.26, 9.6, 7.43], "O44": [3.84, 10.9, 5.59], "O54": [3.84, 7.59, 4.72], "O61": [3.91, 11.18, 9.0], "O74": [3.94, 8.28, 0.3], "O109": [1.15, 8.02, 5.26], "Ag111": [2.37, 9.72, 4.61]}}, {"charge": "0", "unpaired_electrons": 1, "carriers": "on or beside the defect", "formation_energy_in_r2scan_ev": 3.96, "bonds_of_the_added_Ag": "O at 2.18, O at 2.42, Hf at 2.85, La at 2.89, La at 3.06 Å", "atoms_with_most_spin": [{"atom": "Ag111", "spin": 0.34}, {"atom": "Hf12", "spin": 0.1, "from_the_added_atom_angstrom": 2.9, "bonds": "O at 1.97, O at 1.97, O at 2.05, O at 2.13, O at 2.15, Ag at 2.85 Å"}], "unpaired_electrons_tried_in_either_method": [1], "starts": {"HSE06": 1, "r²SCAN": 14}, "largest_force_ev_per_angstrom": 0.012, "relaxed_positions_of_atoms_that_moved_over_0.15_angstrom": {"Hf6": [4.3, 6.54, 11.72], "La30": [3.13, 8.12, 2.34], "La32": [3.24, 9.59, 7.42], "O44": [3.95, 10.94, 5.71], "O54": [3.84, 7.63, 4.76], "O56": [0.03, 11.47, 4.38], "O74": [3.93, 8.28, 0.3], "O97": [5.16, 7.31, 10.0], "O100": [2.73, 10.81, 2.1], "O109": [1.12, 7.97, 5.36], "Ag111": [2.46, 9.83, 4.57]}}, {"charge": "−1", "unpaired_electrons": 0, "carriers": "on or beside the defect", "lowest_of_the_charges_tried_at_fermi_levels": "above 3.87 eV", "formation_energy_in_r2scan_ev": 6.68, "correction_included_in_hse06_ev": -0.16, "bonds_of_the_added_Ag": "O at 2.22, Hf at 2.83, La at 2.88, La at 2.96, Hf at 2.98 Å", "unpaired_electrons_tried_in_either_method": [0], "starts": {"HSE06": 2, "r²SCAN": 12}, "largest_force_ev_per_angstrom": 0.029, "relaxed_positions_of_atoms_that_moved_over_0.15_angstrom": {"Hf2": [3.75, 0.83, 1.73], "Hf6": [4.3, 6.55, 11.7], "Hf12": [0.58, 10.95, 2.39], "La24": [10.62, 2.09, 3.11], "La27": [1.89, 1.25, 5.2], "La30": [3.23, 7.9, 2.49], "La32": [3.26, 9.56, 7.21], "La33": [0.93, 2.35, 11.6], "La38": [5.43, 2.06, 4.68], "La40": [5.76, 5.97, 4.57], "O44": [4.06, 10.98, 5.72], "O47": [6.02, 4.0, 3.34], "O52": [5.66, 8.03, 3.08], "O55": [-0.21, 1.14, 1.42], "O56": [0.22, 11.43, 4.27], "O59": [7.82, 5.92, 5.69], "O63": [5.51, 5.21, 7.34], "O66": [6.85, -0.05, 5.97], "O83": [7.39, 6.79, 8.44], "O91": [3.33, 2.56, 0.76], "O98": [10.47, 10.34, 2.16], "O100": [2.09, 11.61, 1.16], "O101": [8.8, 2.03, 1.56], "Ag111": [2.85, 10.35, 3.97]}}]}